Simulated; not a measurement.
{"material": "amorphous SiO₂/largely crystalline HfO₂ with an oxide layer of Gd", "family": "dipole layers between amorphous silica and largely crystalline hafnia", "design": {"dopant": "Gd", "codopant": null, "share": 50}, "added_cations_1e14_per_cm2": {"Gd": 7.26}, "method": "Learned potentials made this structure. NEP89 quenched the two films, and PET-MAD relaxed them, and then, with every mass set to 25 u, melted the middle of the stack at 5000 K, held it at 3200 K for 4.5 ps, cooled it to 1400 K in 9 ps and then to 100 K, and relaxed it. r²SCAN in VASP at 420 eV (PAW, Γ point, dipole correction) then relaxed it for up to 12 steps, towards 0.12 eV/Å. Atoms tagged 0 stayed where the potentials put them, and those tagged 2 moved as one body. A threshold shift is the vacuum step of a blank, which is the same stack with a layer of HfO₂, less this stack's. The learned potential is poor for open 4f shells, so it melted Y in place of Gd, and only the DFT relaxation tells the two apart. There Gd is trivalent, with its 4f electrons held in the core, so their levels are left out of the gap. Our DFT code has no PAW file of Eu, Gd or Yb with 4f in the core, so VASP calculated these cells. The undoped ones are our DFT code's.", "check_against_measurements": "This method missed its check: for six elements, differences between mean shifts were 0.32 V off, where 0.25 was allowed and predicting no change gives 0.44. That supports a large change's direction, and not its size. The other quantities are unchecked. Measured with Gd alone, in other stacks: about −0.35 V from a cap of unknown dose, though +0.11 V without the gate's silicon overlayer (Caraveo-Frescas et al., Applied Physics Letters, 2012).", "limits": "There is no silicon channel, gate metal or fixed charge, and the layer was put at the interface by hand. The potentials have no explicit long-range electrostatics. PET-MAD's energies favour large dipoles more than r²SCAN's do, so it probably exaggerates differences between layers. The slab's free faces can set its gap. The melt's height is fixed by an assumed volume for each oxide, which the added thickness mostly repeats.", "note": "This is one small glass. Its step scatters from glass to glass by 0.6 to 1.2 V, depending on the layer, so only the mean of many is a prediction. A state's shares are of its weight inside VASP's PAW spheres, and another division would give other shares.", "zero_of_the_shifts": "The blank only adds HfO₂ to HfO₂, which should shift nothing, yet its vacuum step lies 0.26 ± 0.05 V from that of the stack with no layer, for an unknown cause. So the zero of these shifts is unsure by about that much, and those from the blank were mostly more negative than the measured ones.", "threshold_shift_of_all_cells_V": {"mean": -0.396, "standard_error": 0.07, "cells": 127, "mean_from_the_stack_with_no_layer": -0.132}, "r2SCAN": {"vacuum_step_hafnia_less_silica_eV": -0.543, "slab_gap_eV": 4.27, "highest_filled_state_shares": {"O": 0.93, "Si": 0.0, "Hf": 0.06, "Gd": 0.01}, "lowest_empty_state_shares": {"O": 0.3, "Si": 0.08, "Hf": 0.22, "Gd": 0.4}, "threshold_shift_V": -1.286, "largest_force_left_eV_per_angstrom": 0.426, "dopants": {"Gd": {"effective_coordination_number": 5.3, "oxygen_bond_angstrom": 2.287, "share_of_its_oxygens_on_Si": 0.26, "share_of_its_oxygens_on_Hf": 0.67}}, "Si_O_Si_bridges": 46, "oxygens_on_one_Si": 5, "O_O_bonds": 0}, "structure_from_the_learned_potentials": {"cell_angstrom": [10.5, 10.5, 29.0], "elements": "O O Si O O Si O O O O Si Si O Si O O Si Si Si O Si O O O Si Si O O O O Si Si O O O O Si O O O O O Si O Si Si O Si O O O O Si O O O O O O O O Si O Si Si Si O O Si O O O O O Hf O O O O O O Hf Hf Hf Hf O Hf Hf O O O O O O O Hf O Hf O O O O O O Hf O Hf Hf O O Hf O Hf O O O O O Hf Hf Hf O O Hf O O O Hf O O O Hf Hf O O Hf O O O O Hf Hf O O O Gd O Gd O O Gd Gd O O Gd O O O Gd O O Gd O Gd", "tags": "10011100110111100111001010010100011010000001010000110001011001111111010121122121211112211111222221211221122211222122111111112222111221221211222211111111111111111111", "positions_angstrom": [[1.718, 5.654, 11.869], [4.109, 6.675, 7.25], [1.584, 4.051, 7.774], [9.497, 9.979, 11.879], [7.955, 7.891, 12.103], [1.008, 2.905, 13.105], [2.352, 7.379, 5.497], [8.678, 5.124, 7.391], [2.801, 1.113, 10.175], [9.005, 3.558, 9.532], [1.629, 8.667, 6.218], [7.48, 6.354, 11.804], [1.24, 0.609, 17.865], [2.117, 8.381, 9.374], [6.945, 10.435, 11.989], [1.655, 8.47, 7.844], [7.398, 9.168, 8.307], [2.723, 0.897, 11.792], [8.048, 9.362, 11.409], [2.378, 2.317, 12.456], [3.836, 0.393, 6.075], [2.869, 3.189, 7.306], [1.616, 10.362, 12.351], [0.127, 3.354, 7.609], [2.391, 5.46, 10.445], [7.943, 5.652, 6.027], [7.91, 9.407, 5.207], [0.924, 8.862, 10.384], [6.96, 10.434, 7.387], [2.484, 6.878, 9.672], [5.672, 6.67, 7.67], [6.789, 10.482, 5.766], [5.194, 10.15, 5.525], [3.485, 9.273, 9.493], [4.185, 0.324, 12.316], [5.534, 3.272, 6.432], [0.52, 9.226, 11.925], [0.074, 8.82, 5.73], [6.182, 8.06, 8.366], [6.534, 6.389, 6.339], [7.602, 4.289, 5.154], [2.514, 9.981, 5.824], [3.943, 3.288, 6.076], [5.34, 0.675, 10.014], [9.007, 8.393, 5.932], [5.596, 0.824, 11.628], [3.984, 0.674, 7.681], [2.973, 6.073, 6.244], [8.116, 2.613, 7.057], [3.692, 1.853, 5.322], [0.103, 3.57, 11.873], [1.694, 4.4, 9.386], [9.042, 3.619, 7.905], [3.614, 4.779, 5.422], [7.008, 1.477, 5.121], [3.968, 5.035, 10.525], [8.846, 6.849, 5.38], [0.172, 1.714, 13.852], [6.231, 6.604, 10.811], [8.65, 8.45, 7.531], [5.913, 5.393, 8.638], [3.914, 0.318, 9.261], [7.174, 3.25, 14.112], [9.245, 3.961, 11.068], [6.761, 3.662, 12.52], [5.515, 5.25, 10.213], [0.48, 8.092, 13.026], [6.284, 4.051, 10.935], [7.038, 2.917, 5.891], [7.885, 9.442, 9.812], [1.665, 5.462, 6.996], [8.229, 3.023, 11.933], [0.435, 5.963, 23.872], [9.172, 2.486, 20.198], [2.445, 4.256, 19.764], [8.075, 7.705, 21.863], [5.355, 0.709, 22.059], [4.237, 5.967, 16.468], [8.12, 2.453, 23.818], [1.438, 9.464, 19.833], [0.43, 2.464, 23.877], [5.263, 9.376, 18.647], [2.416, 7.649, 19.768], [10.384, 5.96, 17.228], [5.133, 6.017, 18.408], [0.428, 9.466, 23.879], [6.827, 4.204, 23.445], [7.911, 7.582, 19.715], [9.267, 9.371, 20.167], [6.355, 7.658, 18.215], [6.405, 4.42, 18.071], [1.464, 2.482, 19.766], [8.075, 4.202, 21.86], [8.119, 9.45, 23.824], [5.354, 4.209, 22.055], [1.577, 7.715, 23.45], [0.105, 0.711, 22.061], [2.614, 0.735, 19.66], [2.825, 7.72, 21.863], [4.138, 0.724, 18.206], [7.133, 0.248, 14.736], [8.075, 0.701, 21.865], [5.354, 7.712, 22.057], [6.727, 9.524, 19.973], [5.135, 2.605, 18.393], [0.102, 7.714, 22.063], [4.239, 2.46, 22.344], [6.826, 7.705, 23.448], [2.992, 2.054, 15.65], [6.727, 2.305, 19.561], [1.575, 0.714, 23.453], [8.124, 5.949, 23.818], [9.49, 2.458, 22.347], [9.039, 4.364, 18.046], [5.678, 2.457, 23.872], [2.871, 9.466, 23.823], [1.398, 6.242, 15.648], [3.967, 2.431, 20.213], [7.864, 4.351, 19.733], [10.462, 9.347, 18.365], [8.21, 0.194, 16.403], [1.249, 7.785, 17.83], [9.994, 9.762, 16.255], [7.89, 0.695, 19.888], [2.826, 4.212, 21.859], [2.876, 5.964, 23.813], [2.873, 2.467, 23.821], [9.492, 5.958, 22.346], [1.395, 5.943, 19.77], [3.214, 9.716, 15.566], [3.833, 7.88, 18.289], [9.488, 9.461, 22.35], [6.824, 0.704, 23.45], [6.629, 5.955, 19.999], [5.682, 5.958, 23.869], [4.243, 5.961, 22.341], [9.113, 5.932, 20.262], [0.104, 4.209, 22.061], [3.934, 5.977, 20.12], [3.964, 9.554, 20.244], [1.58, 4.212, 23.448], [4.238, 9.461, 22.348], [5.677, 9.457, 23.876], [2.825, 0.718, 21.866], [6.951, 5.347, 12.967], [8.447, 1.512, 13.585], [8.849, 2.058, 16.058], [1.46, 0.521, 15.592], [9.046, 0.56, 18.292], [5.753, 2.494, 16.504], [2.724, 4.245, 16.048], [10.354, 2.503, 18.287], [6.405, 10.364, 17.288], [3.764, 4.111, 18.216], [2.879, 7.687, 16.297], [9.313, 5.538, 15.632], [1.14, 4.277, 17.594], [1.374, 4.039, 14.177], [0.44, 6.008, 13.623], [8.888, 5.56, 11.319], [9.22, 7.603, 18.129], [4.892, 0.786, 15.565], [5.847, 2.202, 12.413], [7.652, 3.958, 16.137]]}, "structure_after_r2SCAN": {"cell_angstrom": [10.5, 10.5, 29.0], "elements": "O O Si O O Si O O O O Si Si O Si O O Si Si Si O Si O O O Si Si O O O O Si Si O O O O Si O O O O O Si O Si Si O Si O O O O Si O O O O O O O O Si O Si Si Si O O Si O O O O O Hf O O O O O O Hf Hf Hf Hf O Hf Hf O O O O O O O Hf O Hf O O O O O O Hf O Hf Hf O O Hf O Hf O O O O O Hf Hf Hf O O Hf O O O Hf O O O Hf Hf O O Hf O O O O Hf Hf O O O Gd O Gd O O Gd Gd O O Gd O O O Gd O O Gd O Gd", "tags": "10011100110111100111001010010100011010000001010000110001011001111111010121122121211112211111222221211221122211222122111111112222111221221211222211111111111111111111", "positions_angstrom": [[1.645, 5.625, 11.833], [4.109, 6.675, 7.25], [1.584, 4.051, 7.774], [9.519, 9.933, 11.87], [8.019, 7.828, 12.092], [0.999, 2.83, 12.994], [2.352, 7.379, 5.497], [8.678, 5.124, 7.391], [2.842, 1.084, 10.152], [8.958, 3.538, 9.507], [1.629, 8.667, 6.218], [7.512, 6.304, 11.79], [1.141, 0.435, 17.672], [2.11, 8.348, 9.369], [6.95, 10.332, 11.941], [1.655, 8.47, 7.844], [7.398, 9.168, 8.307], [2.762, 0.871, 11.767], [8.085, 9.298, 11.391], [2.419, 2.304, 12.395], [3.836, 0.393, 6.075], [2.869, 3.189, 7.306], [1.648, 10.346, 12.32], [0.127, 3.354, 7.609], [2.373, 5.441, 10.443], [7.943, 5.652, 6.027], [7.91, 9.407, 5.207], [0.925, 8.828, 10.383], [6.96, 10.434, 7.387], [2.47, 6.844, 9.645], [5.672, 6.67, 7.67], [6.789, 10.482, 5.766], [5.194, 10.15, 5.525], [3.481, 9.228, 9.484], [4.21, 0.271, 12.308], [5.534, 3.272, 6.432], [0.547, 9.208, 11.923], [0.074, 8.82, 5.73], [6.182, 8.06, 8.366], [6.534, 6.389, 6.339], [7.602, 4.289, 5.154], [2.514, 9.981, 5.824], [3.943, 3.288, 6.076], [5.369, 0.554, 9.971], [9.007, 8.393, 5.932], [5.621, 0.727, 11.576], [3.984, 0.674, 7.681], [2.973, 6.073, 6.244], [8.116, 2.613, 7.057], [3.692, 1.853, 5.322], [0.141, 3.426, 11.708], [1.714, 4.373, 9.377], [9.042, 3.619, 7.905], [3.614, 4.779, 5.422], [7.008, 1.477, 5.121], [3.965, 5.064, 10.56], [8.846, 6.849, 5.38], [0.162, 1.634, 13.72], [6.254, 6.588, 10.814], [8.65, 8.45, 7.531], [5.913, 5.393, 8.638], [3.928, 0.264, 9.24], [7.059, 3.154, 14.026], [9.268, 3.911, 11.029], [6.74, 3.612, 12.453], [5.506, 5.253, 10.209], [0.544, 8.098, 13.05], [6.272, 4.038, 10.895], [7.038, 2.917, 5.891], [7.938, 9.395, 9.797], [1.665, 5.462, 6.996], [8.239, 3.024, 11.911], [0.229, 5.817, 23.629], [8.996, 2.341, 19.971], [2.288, 4.113, 19.517], [7.869, 7.559, 21.62], [5.149, 0.563, 21.815], [4.246, 5.816, 16.27], [7.914, 2.307, 23.575], [1.272, 9.314, 19.634], [0.224, 2.318, 23.634], [5.123, 9.246, 18.43], [2.285, 7.525, 19.525], [10.372, 5.835, 17.128], [5.022, 5.882, 18.245], [0.222, 9.32, 23.635], [6.621, 4.058, 23.202], [7.765, 7.456, 19.493], [9.091, 9.225, 19.946], [6.244, 7.534, 18.009], [6.285, 4.265, 17.933], [1.322, 2.332, 19.557], [7.869, 4.056, 21.617], [7.914, 9.304, 23.58], [5.148, 4.063, 21.812], [1.371, 7.569, 23.206], [-0.101, 0.565, 21.818], [2.46, 0.582, 19.44], [2.619, 7.574, 21.619], [4.008, 0.583, 18.02], [7.046, 0.1, 14.568], [7.869, 0.555, 21.622], [5.148, 7.566, 21.814], [6.558, 9.404, 19.753], [4.988, 2.454, 18.207], [-0.103, 7.568, 21.819], [4.033, 2.314, 22.101], [6.62, 7.559, 23.205], [2.876, 1.912, 15.42], [6.574, 2.128, 19.334], [1.369, 0.568, 23.209], [7.918, 5.803, 23.575], [9.284, 2.312, 22.104], [8.954, 4.244, 17.88], [5.472, 2.311, 23.629], [2.665, 9.32, 23.58], [1.343, 6.106, 15.553], [3.795, 2.295, 19.983], [7.729, 4.216, 19.527], [10.333, 9.195, 18.165], [8.092, 0.026, 16.23], [1.175, 7.703, 17.589], [9.869, 9.596, 16.056], [7.731, 0.548, 19.66], [2.62, 4.066, 21.616], [2.67, 5.818, 23.57], [2.667, 2.321, 23.578], [9.286, 5.812, 22.103], [1.237, 5.821, 19.411], [3.202, 9.606, 15.334], [3.734, 7.709, 18.08], [9.282, 9.315, 22.106], [6.618, 0.558, 23.206], [6.478, 5.833, 19.792], [5.476, 5.812, 23.626], [4.037, 5.815, 22.098], [8.944, 5.796, 20.04], [-0.102, 4.063, 21.818], [3.75, 5.84, 19.912], [3.782, 9.384, 20.001], [1.374, 4.066, 23.204], [4.032, 9.315, 22.105], [5.471, 9.311, 23.633], [2.62, 0.572, 21.623], [6.983, 5.291, 12.939], [8.41, 1.421, 13.512], [8.743, 1.903, 15.876], [1.393, 0.338, 15.391], [8.922, 0.381, 18.088], [5.56, 2.424, 16.311], [2.704, 4.095, 15.853], [10.224, 2.324, 18.055], [6.27, 10.254, 17.085], [3.665, 4.001, 18.036], [2.898, 7.558, 16.027], [9.28, 5.448, 15.519], [1.073, 4.096, 17.415], [1.266, 3.986, 14.054], [0.284, 5.97, 13.598], [8.932, 5.514, 11.313], [9.145, 7.451, 17.963], [4.837, 0.682, 15.264], [5.868, 2.133, 12.264], [7.54, 3.902, 16.025]]}, "run_times": ["melt and quench of 2 cells with the learned potential PET-MAD, 64 runs (164 atoms): 2,354 to 4,982 s each on 4 vCPUs (AMD EPYC, Intel Xeon).", "r²SCAN relaxation in VASP, 128 runs (164 atoms): 1,077 to 14,718 s each on 16 vCPUs (AMD EPYC, Intel Xeon).", "HSE06 single point in VASP, 4 runs (164 atoms): 1,086 to 1,858 s each on 16 vCPUs (AMD EPYC)."]}